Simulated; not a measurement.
{"formula": "Al4TiO8", "space_group": "C2/m", "property": "point defect", "of": {"defect": "V on Ti's site"}, "method": {"name": "r²SCAN supercell at one k-point, searched from several starting structures in PBEsol, relaxed in VASP, given its energies by single points in our DFT code, corrected for its size, and set against HSE06's band edges", "program": "VASP 6.6.1 for the supercells' structures, with our DFT code for their energies, our DFT code for the band edges and the permittivity, and pydefect 0.10.1 for the correction", "known_error": "Twenty-nine levels of Ti to Cu, nearly all in tetrahedral semiconductors, were 0.2 eV from measured ones on average, but both in gaps of over 3.5 eV were 0.8 too high; formation energies were 0.5 eV off for Schottky and Frenkel pairs, nearly all in halides, and a like calculation of neutral oxygen vacancies was 0.8 eV off. All those tests but the oxygen vacancies' had VASP's energies for the supercells, and not our DFT code's. The cells weren't relaxed again in our DFT code, which would usually change the energies only slightly. A capture's relaxation and emission peak are more sensitive to that."}, "notes": ["Charges from +1 to −1 were calculated, in a supercell of 104 atoms whose images lie 11.0 Å apart. There, at one mean-value k-point, away from Γ, VASP relaxed 16 defect structures with PBEsol, and then, with r²SCAN, the best at each charge that the defect held. A relaxation stops, often at its first step in the second functional, once it is predicted to gain under 4 meV more in the first or 8 meV in the second, and that gain is counted. One that runs out of steps may have up to 50 meV left. The size correction (after Kumagai and Oba) uses a static permittivity of 8 to 43 by axis.", "Only the nearest neighbours are listed, so longer bonds may be left out. In such a compound of Ti, HSE06's gap may be too wide as well as too narrow, and the levels' depths err with it. The edges' error also passes into the formation energies of charged states, and of those with a shallow or localised carrier.", "The remaining notes are on the crystal's structure and ground state.", "The gap in r²SCAN is typically 20 to 30% too narrow, by our tests."], "caution": "Some of these results are doubtful; see the notes after them.", "structure": {"cell": {"a": 11.724, "b": 2.935, "c": 9.248, "beta": 123.82}, "sites": [["Al", "4i", 0.238, 0, 0.6323], ["Al", "4i", 0.4631, 0, 0.2892], ["Ti", "2a", 0, 0, 0], ["O", "4i", 0.1047, 0, 0.6846], ["O", "4i", 0.1702, 0, 0.2259], ["O", "4i", 0.3564, 0, 0.5435], ["O", "4i", 0.439, 0, 0.0834]], "relaxed_in": "r²SCAN", "starting_structure": "a calculated one, made by putting other elements into a structure from the Materials Project or the Crystallography Open Database and relaxing it with the learned potential PET-OMat"}, "values": {"host_band_gap_eV": 4.17, "stable_charges": [1, 0, -1], "transition_levels": [{"charges": "+1/0", "above_valence_band_eV": 2.1, "below_conduction_band_eV": 2.07}, {"charges": "0/-1", "above_valence_band_eV": 3.36, "below_conduction_band_eV": 0.81}], "formation_energy_with_fermi_level_at_valence_band_top_eV": {"+1": -2.13, "0": -0.03, "-1": 3.33}, "formation_energy_with_fermi_level_in_mid_gap_eV": -0.05, "growth_for_these_energies": {"favours_the_defect": "most", "chemical_potentials_from_elements_at_0_K_eV": {"V": -3.91, "Ti": -6.01}, "in_equilibrium_with": ["the phases into which the crystal would decompose, in its place", "solid Al₂O₃ from the Materials Project", "solid TiO₂ from the Materials Project", "solid V₉O₁₇", "solid AlVO₄ from the Materials Project"]}, "unpaired_electrons": {"+1": 0, "0": 1, "-1": 2}, "capture_of_a_carrier": {"charge_before": 0, "captures": "hole", "zero_phonon_line_eV": 2.1, "relaxation_energy_eV": 0.97, "mean_phonon_energy_meV": 86, "huang_rhys_factor": 11.3, "classical_barrier_to_nonradiative_capture_eV": 0.33, "emission_peak_if_radiative_eV": 1.13, "emission_width_at_300_K_eV": 0.7}}, "ground_state": {"method": "r²SCAN", "program": "our DFT code", "energy_above_hull_meV_per_atom": 21, "magnetic_order": "none"}, "notes_on_the_results": {"notes": ["Aligned by the mean electrostatic potential, HSE06's valence-band top lies 0.84 eV below r²SCAN's, and its conduction-band bottom 0.45 eV above r²SCAN's, whose gap is 2.88 eV with the supercell's settings. Unless it is said below, a deep level stays put while those edges move, so its depth changes by that edge's shift.", "The formation energies and levels are from single points in our DFT code with r²SCAN, at the same k-point, on the structures that VASP relaxed: the perfect cell's and the defect's at charges of +1, 0 and −1. The elements' energies are our DFT code's too, as the chemical potentials are. The structures, the spins, the orbitals that decide which states count and the relaxation that follows a capture are VASP's. So are r²SCAN's own gap and band edges above, and the energy by which the perfect crystal traps a carrier, which therefore compares only roughly with the energies here.", "At a charge of +1, it has 6 O at 1.86 to 1.91 Å, where Ti had 6 O at 1.93 to 1.97 Å. At a charge of 0, with one unpaired electron and 86% of the atoms' spin on one V, it has 6 O at 1.88 to 1.98 Å, where Ti had 6 O at 1.93 to 1.97 Å. At a charge of −1, with two unpaired electrons and 90% of the atoms' spin on one V, it has 6 O at 1.96 to 2.04 Å, where Ti had 6 O at 1.93 to 1.97 Å.", "These energies put the crystal 21 meV per atom above its competing phases of other formulas, which is within the functional's error, so it is taken as level with them, which narrows the chemical potentials' range or fixes them.", "At a charge of 0 the defect can capture a hole from the valence-band top, which frees 2.10 eV. The atoms then move, by 0.9 amu^½ Å in mass-weighted distance, and give 0.97 eV to phonons, so the emission peaks at 1.13 eV. Of that relaxation, 0.43 eV is the correction for the cell's size, mostly for the ions' polarisation beyond it. The motion and its forces are only those within the cell. By the forces that set off that motion, the phonons' mean energy is 86 meV, and so the Huang–Rhys factor is 11. That makes the band 0.68 eV wide at half its height in the cold, and 0.70 eV at 300 K. The two states' parabolas cross 0.33 eV up, which is the classical barrier to capture without light. Any error in HSE06's gap passes into these energies. Stiff modes rule the phonons' mean energy, so the Huang–Rhys factor is a lower bound. This isn't the light of a transition within V's own d or f shells, which wasn't calculated. The hole is taken from its band's edge, though by this method it first traps itself in this crystal, by 1.10 eV, which would lower the zero-phonon line by as much. In our tests in GaN, this method's emission peaks were 0.15 to 0.9 eV too low.", "At a charge of −1 at least one starting structure didn't settle, or rearranged the whole cell, and is left out. Where V has a partly filled d or f shell, its levels are less sure, since r²SCAN misplaces such a shell.", "O₂ is taken as no richer than at 1000 K and 1 bar, and all else is at 0 K. With the Fermi level less than 2.13 eV above the valence-band top, or less than 0.84 eV below the conduction-band bottom, its energy is below zero, so it would form until it had pushed the Fermi level back. When neutral it costs about nothing, so it mixes freely with the host."]}, "run_times": {"this_property": ["Our DFT code, r²SCAN single point, 5 runs: from 6 s (13 atoms, 80 k-points) to 61 s (104 atoms, 1 k-point, spin-polarised, charged cell) on 4 vCPUs (Intel Xeon), summing to 3.2 min.", "Our DFT code, HSE06 single point with band energies (13 atoms, 108 k-points, bands at 3 k-points): 63 s on 16 vCPUs (AMD EPYC).", "Our DFT code, r²SCAN single point with band energies (13 atoms, 144 k-points, bands at 4 k-points): 9 s on 4 vCPUs (AMD EPYC).", "Our DFT code, r²SCAN DFPT Γ-point phonons, permittivity and Born charges with their ground state (13 atoms, 108 k-points, further k-points of its own for the field's response): 40 s on 4 vCPUs (Intel Xeon 6975P-C).", "pydefect, finite-size charge corrections, 16 runs: 2 to 3 s each on 4 vCPUs (AMD EPYC), summing to 42 s.", "Its runs, timed or not, include those on the perfect crystal, and any on an element, but not those behind its hull of competing phases."]}}